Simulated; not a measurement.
{"formula": "P4ON6", "space_group": "Pnnm", "property": "point defect", "of": {"defect": "interstitial N"}, "method": {"name": "DD-RSH-CAM supercell at one k-point, with the atoms held where r²SCAN left them after a search in PBEsol, and corrected for its size", "program": "VASP 6.6.1, with our DFT code for the band gap and the permittivities, and pydefect 0.10.1 for the correction", "known_error": "This sort of defect wasn't checked systematically, but donors' levels deeper than 0.1 eV were 0.4 eV from measured ones on average, and anion vacancies' 0.2 eV."}, "notes": ["Charges from +1 to −3 were calculated, in a supercell of 88 atoms whose images lie 11.5 Å apart. There, at one mean-value k-point, away from Γ, VASP relaxed 22 defect structures with PBEsol, and then, with r²SCAN, the best at each charge that the defect held. A relaxation stops, often at its first step in the second functional, once it is predicted to gain under 4 meV more in the first or 8 meV in the second, and that gain is counted. One that runs out of steps may have up to 50 meV left. The size correction (after Kumagai and Oba) uses a static permittivity of 6.0 to 7.6 by axis.", "Each charge's spin was chosen at a k-point that splits degenerate levels, and in PBEsol unless another came close there, so a higher one may be the true one. Only its likeliest places were calculated, so a lower one may have been missed. Only the nearest neighbours are listed, so longer bonds may be left out.", "In our tests on nine oxides of Zn, Cd or main-group metals, DD-RSH-CAM's gap was always wider than the measured one, by 0.7 eV on average. So this gap may be too wide, and levels may lie nearer one edge or both than is given.", "The remaining notes are on the crystal's structure and ground state.", "The gap in r²SCAN is typically 20 to 30% too narrow, by our tests."], "caution": "Some of these results are doubtful; see the notes after them.", "structure": {"cell": {"a": 6.115, "b": 6.859, "c": 6.839}, "sites": [["P", "4e", 0, 0, 0.1859], ["P", "4g", 0.2057, 0.36, 0], ["O", "2c", 0, 0.5, 0], ["N", "4g", 0.1021, 0.137, 0], ["N", "8h", 0.1754, 0.8795, 0.2986]], "relaxed_in": "r²SCAN", "starting_structure": "a calculated one from the Materials Project"}, "values": {"host_band_gap_eV": 7.74, "stable_charges": null, "transition_levels": [{"charges": "+1/0", "above_valence_band_eV": 2.31, "below_conduction_band_eV": 5.42}, {"charges": "0/-1", "above_valence_band_eV": 4.23, "below_conduction_band_eV": 3.5}, {"charges": "-1/-3", "above_valence_band_eV": 4.81, "below_conduction_band_eV": 2.93}]}, "ground_state": {"method": "r²SCAN", "program": "our DFT code", "energy_above_hull_meV_per_atom": 0, "magnetic_order": "none"}, "notes_on_the_results": {"notes": ["VASP then ran DD-RSH-CAM on five of the defect's structures and on the perfect cell, with the atoms held. Those are the states that were stable in r²SCAN or might become so, and the hybrid hasn't tested any other charge. The valence-band top is the perfect cell's highest level, moved by r²SCAN's step from its k-point to the true top, and the gap of 7.7 eV is DD-RSH-CAM's by our DFT code. DD-RSH-CAM's share of exact exchange falls from 100% at short range to 30% at long range, which is the inverse of the crystal's electronic permittivity, and is half way between at 0.4 Å.", "The study in r²SCAN has these doubts. A separate search, for the crystal's doping limits, found this defect lower, with a formation energy at the valence-band top of 2.44 eV at a charge of +3. So which charges are stable isn't settled, nor is any level or energy that this undercuts. The hybrid ran only on its structures, so a level beside a charge of +3 isn't settled here either.", "As the Fermi level rises through the gap, the defect's charge seems to go from +1 to 0, then −1, then −3. (+1/0) lies 2.31 eV above the valence-band top and 5.42 eV below the conduction-band bottom. (0/−1) lies 4.23 eV above the valence-band top and 3.50 eV below the conduction-band bottom. (−1/−3) lies 4.81 eV above the valence-band top and 2.93 eV below the conduction-band bottom. It takes more than one electron at once (negative U), and there the charge −2 lies 0.27 eV higher.", "Counting from the valence-band top, the study from r²SCAN's energies, in HSE06's gap of 6.0 eV, has (+1/0) at 1.56 eV; (0/−1) at 3.15 eV; (−1/−3) at 3.52 eV. That puts (+1/0) 4.46 eV, (0/−1) 2.87 eV and (−1/−3) 2.49 eV below HSE06's conduction-band bottom.", "At a charge of −3, it has 2 P at 1.64 Å, and 2 P atoms have moved 0.8 Å towards it. At a charge of −1, it has 1 N at 1.44 Å and 1 P at 1.58 Å, and one N atom has moved 0.9 Å away from it. At a charge of 0, with one unpaired electron and 66% of the atoms' spin on one N, it has 1 N at 1.34 Å and 1 P at 1.63 Å, and one N atom has moved 1.1 Å away from it. At a charge of +1, it has 1 N at 1.25 Å, and one N atom has moved 0.9 Å away from it.", "At a charge of +1, DD-RSH-CAM leaves a force of 2.3 eV/Å, net of any in the perfect cell, on an atom, so that state might gain up to some tenths of an eV by relaxing."]}, "run_times": {"this_property": ["Our DFT code, r²SCAN DFPT permittivity and Born charges with their ground state (22 atoms, 36 k-points, further k-points of its own for the field's response): 12 s on 16 vCPUs (AMD EPYC).", "Our DFT code, RPA@r²SCAN dielectric matrix at one q-point with its ground state (22 atoms, 2 k-points, 1,197 empty bands, 150 eV screening cutoff): 27 s on 16 vCPUs (AMD EPYC).", "Our DFT code, DD-RSH-CAM single point (22 atoms, 3×3×3 k-mesh): 41 s on 16 vCPUs (AMD EPYC).", "Our DFT code, DD-RSH-CAM's screened stand-in single point with band energies (22 atoms, 3×3×3 k-mesh, bands at 7 k-points): 1.7 min on 16 vCPUs (AMD EPYC).", "Our DFT code, r²SCAN single point (22 atoms, 36 k-points): 8 s on 4 vCPUs (AMD EPYC).", "Our DFT code, HSE06 single point with band energies (22 atoms, 3×3×3 k-mesh, bands at 7 k-points): 84 s on 16 vCPUs (AMD EPYC).", "Our DFT code, r²SCAN single point with band energies (22 atoms, 90 k-points, bands at 4 k-points): 13 s on 4 vCPUs (AMD EPYC).", "Our DFT code, r²SCAN DFPT Γ-point phonons, permittivity and Born charges with their ground state (22 atoms, 36 k-points, further k-points of its own for the field's response): 30 s on 16 vCPUs (AMD EPYC).", "pydefect, finite-size charge corrections, 28 runs: 2 to 3 s each on 4 vCPUs (AMD EPYC), summing to 60 s.", "Its runs, timed or not, include those on the perfect crystal, and the semilocal search for the defect's structures."]}}